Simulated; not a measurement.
{"formula": "Mg2NbN3", "space_group": "C2/m", "property": "band gap", "method": {"name": "HSE06, without phonons or spin–orbit coupling, but for the values that name the coupling", "program": "dft", "known_error": "In our tests on 150 semiconductors to which it gave 1 to 4 eV, HSE06 missed the measured gap by 0.3 eV on average, and was up to about 1 eV too narrow in ionic ones."}, "notes": ["Coordinates of k are in the reciprocal axes of the conventional cell."], "structure": {"cell": {"a": 5.356, "b": 9.261, "c": 5.347, "beta": 109.67}, "sites": [["Mg", "2a", 0, 0, 0], ["Mg", "2d", 0, 0.5, 0.5], ["Mg", "4g", 0, 0.3368, 0], ["Nb", "4h", 0, 0.1682, 0.5], ["N", "4i", 0.2322, 0, 0.7388], ["N", "8j", 0.2484, 0.1738, 0.2666]], "relaxed_in": "r²SCAN", "starting_structure": "a calculated one from the Materials Project"}, "values": {"band_gap_eV": 1.78, "gap_type": "indirect", "valence_top_at": "Γ", "conduction_bottom_at": "zone-boundary point k = (0, 1, 0)", "least_direct_gap_eV": 2.17, "least_direct_gap_at": "zone-boundary point k = (0, 1, 0)", "band_gap_with_spin_orbit_eV": 1.77}, "ground_state": {"method": "r²SCAN", "program": "dft", "energy_above_hull_meV_per_atom": 17, "band_gap_eV": 1.19, "magnetic_order": "none"}, "notes_on_the_results": {"notes": ["The gap with spin–orbit coupling is HSE06's, less the 0.01 eV that the coupling takes from the gap in r²SCAN on this structure.", "The remaining notes are on the crystal's structure and ground state.", "The crystal lies 17 meV per atom above another structure of this formula, one from the Materials Project in space group C2/c."]}, "run_times": {"this_property": ["HSE06 single point with band energies (12 atoms, 5×5×5 k-mesh, bands at 3 k-points): 24 s on 16 vCPUs (AMD EPYC).", "r²SCAN+SOC single point with band energies (12 atoms, 80 k-points, with a search for the band edges over many further k-points): 9 s on 16 vCPUs (AMD EPYC).", "Together these used 8.8 vCPU-minutes.", "Of these, the runs added for a study of the band edges with spin–orbit coupling (methods run: r²SCAN+SOC) used 2.4 vCPU-minutes.", "A calculation may also rest on runs that weren't added for it."]}}